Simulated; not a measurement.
{"formula": "Hf2MnPd", "space_group": "P4/mmm", "property": "plasma frequency and Fermi velocity", "method": {"name": "r²SCAN", "program": "The DFT code and BoltzTraP2 26.3.1", "known_error": "In our tests on 28 metals, its plasma frequencies missed the measured ones by 13% in the median and were mostly too high, most of all in the magnets Fe and FeSn, at 1.7 and 2.6 times the measured."}, "notes": ["BoltzTraP2 interpolated the bands from 671 irreducible k-points. The sums over the Fermi surface are at 300 K, without spin–orbit coupling. The plasma frequency is Drude's, unscreened. All electrons are taken to have one mean free path λ, which isn't calculated. Correlations that make electrons heavier are left out."], "structure": {"cell": {"a": 3.207, "c": 6.514}, "sites": [["Hf", "2g", 0, 0, 0.2321], ["Mn", "1c", 0.5, 0.5, 0], ["Pd", "1d", 0.5, 0.5, 0.5]], "relaxed_in": "r²SCAN", "starting_structure": "a calculated one from the Open Quantum Materials Database"}, "values": {"plasma_frequency_eV": 4.74, "rms_fermi_velocity_1e5_m_per_s": 5.26, "resistivity_times_mean_free_path_1e-16_ohm_m2": 11.9, "lowest_plasma_frequency_eV": 4.44, "highest_plasma_frequency_eV": 5.28, "resistivity_times_mean_free_path_along_best_axis_1e-16_ohm_m2": 8.53, "resistivity_times_mean_free_path_along_worst_axis_1e-16_ohm_m2": 14.8}, "ground_state": {"method": "r²SCAN", "program": "dft", "energy_above_hull_meV_per_atom": 49, "magnetic_order": "none"}, "notes_on_the_results": {"notes": ["The plasma frequency is 4.44 eV in the ab plane and 5.28 along c, with a root mean square of 4.74. On their own k-mesh, these sums have 0.52 states per eV and atom at the Fermi level.", "The resistivity times λ is 14.8 × 10⁻¹⁶ Ω m² in the ab plane and 8.53 along c, with a harmonic mean of 11.9."]}, "run_times": {"this_property": ["r²SCAN single point with band energies, 5 runs (4 atoms, 648 k-points): from 13 s (bands at 108 k-points) to 18 s (bands at 671 k-points) on 4 vCPUs (AMD EPYC), summing to 78 s.", "BoltzTraP2, band interpolation and Boltzmann transport, 3 runs (4 atoms, 3 bands): from 7 s (108 irreducible k-points) to 10 s (671 irreducible k-points) on 4 vCPUs (AMD EPYC), summing to 25 s.", "Together these used 6.9 vCPU-minutes."]}}